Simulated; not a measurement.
{"formula": "C8H8CdN4S2", "space_group": "C2/c", "property": "band gap under pressure", "method": {"name": "r²SCAN+rVV10, from cells of slightly less and more volume with the shape and atoms relaxed, at 0 K", "program": "dft", "known_error": "In our tests of r²SCAN on nine mostly stiff crystals without moments, the gap's dE/d ln V was on average 1.0 eV from the measured one and its dE/dP 7 meV per GPa, though a soft crystal's error per GPa can be many times that."}, "notes": ["Its molecules, chains or layers are only weakly bound to one another, so the modulus, and any slope per GPa, is rough.", "The remaining notes are on the crystal's structure and ground state.", "The gap in r²SCAN+rVV10 is typically 20 to 30% too narrow, by our tests."], "caution": "Some of these results are doubtful; see the notes after them.", "values": {"gap_slope_with_pressure_meV_per_GPa": 10.2, "gap_slope_with_log_volume_eV": -0.17, "least_direct_gap_slope_with_log_volume_eV": -0.19, "hydrostatic_bulk_modulus_GPa": 16.4}, "structure": {"cell": {"a": 10.548, "b": 12.759, "c": 8.339, "beta": 104.73}, "sites": [["Cd", "4e", 0, 0.2109, 0.25], ["C", "4e", 0, 0.5774, 0.25], ["C", "4e", 0, 0.7951, 0.25], ["C", "8f", 0.0597, 0.2597, 0.8937], ["C", "8f", 0.0596, 0.369, 0.8945], ["C", "8f", 0.2311, 0.3813, 0.4633], ["N", "8f", 0.1156, 0.204, 0.042], ["N", "8f", 0.1539, 0.3344, 0.3633], ["H", "4e", 0, 0.4926, 0.25], ["H", "4e", 0, 0.8801, 0.25], ["H", "8f", 0.1047, 0.4111, 1.0077], ["H", "8f", 0.1349, 0.1275, 0.0218], ["H", "8f", 0.1986, 0.2382, 0.1113], ["S", "8f", 0.1631, 0.0513, 0.3978]], "relaxed_in": "r²SCAN+rVV10", "starting_structure": "a measured one from the Crystallography Open Database"}, "ground_state": {"method": "r²SCAN+rVV10", "program": "dft", "energy_above_hull_meV_per_atom": 189, "band_gap_eV": 3.62, "magnetic_order": "none"}, "notes_on_the_results": {"notes": ["With 2% less and more volume (steps of 0.02 in ln V), and the shape and atoms relaxed, the pressure changes by +0.35 and −0.30 GPa, which is a bulk modulus of 16.4 GPa. Each 1% of volume changes a by 0.60%, b by 0.41% and c by 0.14%, and the angles too.", "The r²SCAN+rVV10 gap changes by +3 meV when squeezed and by −3 meV when stretched, so dE/d ln V is −0.17 eV and dE/dP is 10.2 meV per GPa.", "The least direct gap changes by +4 meV when squeezed and by −3 meV when stretched, so its dE/d ln V is −0.19 eV and its dE/dP is 11.5 meV per GPa.", "A slope of under 1 eV in the volume is within the method's error, so even its sign is unsure."]}, "run_times": {"this_property": ["r²SCAN+rVV10 relaxation in a fixed cell, 9 runs (46 atoms, 84 k-points): from 21 s (1 step) to 58 s (7 steps) on 16 vCPUs (AMD EPYC), summing to 5.6 min.", "r²SCAN+rVV10 single point with band energies, 3 runs (46 atoms, bands at 52 k-points): from 18 s to 22 s (both of those: 24 k-points) on 16 vCPUs (AMD EPYC), summing to 60 s.", "Together these used 1.8 vCPU-hours."]}}